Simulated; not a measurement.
{"formula": "Tb3Cu3Sb4", "space_group": "I-43d", "property": "point defect", "of": {"defect": "V on Cu's site"}, "method": {"name": "DD-RSH-CAM supercell at one k-point, with the atoms held where r²SCAN left them after a search in PBEsol, and corrected for its size", "program": "Our DFT code for the hybrid's energies, with VASP 6.6.1 for the search and the defect's orbitals, our DFT code for the band gap and the permittivities, our DFT code for the step to the valence-band top, and pydefect 0.10.1 for the correction", "known_error": "Only four levels of V to Ni in semiconductors were checked, which were 0.5 eV from measured ones on average and up to 1.2. Any check of this hybrid's levels against measurement, here or in the notes, used r²SCAN's step from the supercell's highest filled level to the valence-band top. None was repeated with the hybrid's own step, which is used here. That step is calculated in our DFT code. Those checks against measurement, and any on this hybrid's levels in the notes, took its energies from VASP, and weren't repeated with our DFT code's, which are used here."}, "notes": ["Charges from +4 to −2 were calculated, in a supercell of 60 atoms whose images lie 9.6 Å apart. There, at one mean-value k-point, away from Γ, VASP relaxed 38 defect structures with PBEsol, and then, with r²SCAN, the best at each charge that the defect held. A relaxation stops, often at its first step in the second functional, once it is predicted to gain under 4 meV more in the first or 8 meV in the second, and that gain is counted. One that runs out of steps may have up to 50 meV left. The size correction (after Kumagai and Oba) uses a static permittivity of 27, from our DFT code's perturbation theory with r²SCAN. That functional gives this crystal a direct gap of only 0.46 eV, so the permittivity is a rough one, from a coarse k-mesh that avoids the points of high symmetry.", "Where V has a partly filled d or f shell, its levels are less sure, since its structures and spins come from semilocal functionals, and a hybrid too can misplace such a shell.", "Only the nearest neighbours are listed, so longer bonds may be left out.", "The remaining notes are on the crystal's structure and ground state.", "Tb is calculated as trivalent, with its 4f electrons held in the core, so their moment and levels are left out. Its PAW file is pslibrary's, regenerated with an added f projector that was set by agreement with VASP.", "With spin–orbit coupling a gap in r²SCAN is usually too narrow, so it needn't be nearer the real one than the gap without.", "The ground state's values with spin–orbit coupling are our DFT code's without it, plus the changes that VASP finds in r²SCAN, since our DFT code can't add it with our PAW files that hold 4f electrons in the core."], "caution": "Some of these results are doubtful; see the notes after them.", "structure": {"cell": {"a": 9.564}, "sites": [["Tb", "12a", 0.375, 0, 0.25], ["Cu", "12b", 0.875, 0, 0.25], ["Sb", "16c", 0.0787, 0.0787, 0.0787]], "relaxed_in": "r²SCAN", "starting_structure": "a calculated one from the Materials Project"}, "values": {"host_band_gap_eV": 0.36, "stable_charges": [0, -1], "transition_levels": [{"charges": "0/-1", "above_valence_band_eV": null, "below_conduction_band_eV": null}]}, "ground_state": {"method": "r²SCAN", "program": "our DFT code", "energy_above_hull_meV_per_atom": 0, "magnetic_order_without_4f_moments": "none"}, "notes_on_the_results": {"notes": ["VASP then ran DD-RSH-CAM on five of the defect's structures and on the perfect cell, with the atoms held. Those are the states that were stable in r²SCAN or might become so, with any other spin that lay lowest in PBEsol but that neither of the two could hold, and the hybrid hasn't tested any other charge. The valence-band top is the perfect cell's highest level, moved by DD-RSH-CAM's own step from its k-point to the true top, and the gap of 0.4 eV is DD-RSH-CAM's by our DFT code. These values leave out spin–orbit coupling, which narrows the ground state's gap by 0.10 eV. The 4f electrons of Tb are held in the core, so any band edge, level or trapping that they would bring is left out. The step from the perfect cell's highest filled level to the valence-band top is 0.19 eV, by two DD-RSH-CAM runs in our DFT code on r²SCAN's structures: the perfect supercell at its one k-point, and the crystal's own cell on a k-mesh. Having only one k-point shifts that level, usually downwards through the exact exchange, and counting the step from it cancels that error. DD-RSH-CAM's share of exact exchange falls from 100% at short range to 4% at long range, which is the inverse of the crystal's electronic permittivity, and is half way between at 0.4 Å. In our tests DD-RSH-CAM gives Cu₂O its measured gap, but makes those of CuCl, CuBr and CuI 0.5 to 0.8 eV too wide. Our DFT code then ran each of VASP's DD-RSH-CAM supercells again, with its own PAW files, starting from VASP's spins, and sought no other spin. The hybrid's energies and forces, the potentials for its size corrections and the perfect cell's levels are all our DFT code's. VASP's runs give only the shapes and heights of the defect's orbitals, which decide whether a state counts, and the atoms' shares of the spin.", "A carrier that is widely spread in r²SCAN isn't shown to be localised in the hybrid. In so small a cell its exchange with itself and the size correction then make its level too deep, so that isn't settled. In our tests such acceptors came out 0.15 to 0.35 eV deeper than measured.", "As the Fermi level rises through the gap, the defect's charge goes from 0 to −1. (0/−1) isn't settled, and came out 0.36 eV above the valence-band top and 0.00 eV below the conduction-band bottom. No positive state was found to be stable in the gap.", "Counting from the valence-band top, the study from r²SCAN's energies, in HSE06's gap of 0.6 eV, has (0/−1) at 0.20 eV. That puts (0/−1) 0.38 eV below HSE06's conduction-band bottom.", "At a charge of 0, with four unpaired electrons and 77% of the atoms' spin on one V, it has 4 Sb at 2.66 to 2.74 Å and 4 Tb at 2.98 to 3.02 Å, where Cu had 4 Sb at 2.65 Å and 4 Tb at 2.93 Å. At a charge of −1, with five unpaired electrons and 70% of the atoms' spin on one V, it has 4 Sb at 2.74 Å and 4 Tb at 2.96 Å, where Cu had 4 Sb at 2.65 Å and 4 Tb at 2.93 Å.", "In DD-RSH-CAM some of the charge is in a band at a charge of +4, +3 and +2, so those are left out.", "The remaining notes are on the crystal's structure and ground state.", "The ground state's band edges weren't searched for again with spin–orbit coupling, so its gap with that may be too wide.", "Without spin–orbit coupling, a narrow gap in r²SCAN of a compound of Sb, Te, Hg or Tl can be too wide as well as too narrow."]}, "run_times": {"this_property": ["Our DFT code, r²SCAN DFPT permittivity and Born charges with their ground state, 2 runs (20 atoms): 3.7 min (5×5×5 k-mesh, 10×10×10 k-mesh for the field's response in a reduced basis) and 4.4 min (3×3×3 k-mesh) on 16 vCPUs (AMD EPYC).", "Our DFT code, RPA@r²SCAN dielectric matrix at one q-point with its ground state (20 atoms, 1 k-point, 1,825 empty bands, 150 eV screening cutoff): 74 s on 16 vCPUs (Intel Xeon).", "Our DFT code, DD-RSH-CAM single point (20 atoms, 32 k-points): 2.6 min on 16 vCPUs (AMD EPYC).", "Our DFT code, DD-RSH-CAM's screened stand-in single point with band energies (20 atoms, 32 k-points, bands at 1 k-point): 2.3 min on 16 vCPUs (AMD EPYC).", "Our DFT code, r²SCAN single point (20 atoms, 3×3×3 k-mesh): 27 s on 4 vCPUs (Intel Xeon).", "Our DFT code, HSE06 single point with band energies (20 atoms, 32 k-points, bands at 1 k-point): 5.8 min on 16 vCPUs (Intel Xeon).", "Our DFT code, r²SCAN single point with band energies (20 atoms, 4×4×4 k-mesh, bands at 4 k-points): 62 s on 4 vCPUs (Intel Xeon).", "Our DFT code, r²SCAN DFPT Γ-point phonons with their ground state (20 atoms, 3×3×3 k-mesh): 13 min on 16 vCPUs (AMD EPYC).", "pydefect, finite-size charge corrections, 46 runs: 1 to 4 s each on 4 vCPUs, summing to 98 s.", "Our DFT code, DD-RSH-CAM single point of the perfect supercell for the step to the valence-band top (60 atoms, 1 k-point): 73 s on 16 vCPUs (Intel Xeon).", "Our DFT code, DD-RSH-CAM single point with band edges for the step to the valence-band top (20 atoms, 64 k-points): 2.8 min on 16 vCPUs (Intel Xeon).", "Our DFT code, DD-RSH-CAM single point of a supercell, 6 runs (60 atoms, 1 k-point): from 7.7 min to 32 min (both of those: spin-polarised) on 4 vCPUs (Intel Xeon), summing to 1.7 h.", "Its runs, timed or not, include those on the perfect crystal, and the semilocal search for the defect's structures."]}}